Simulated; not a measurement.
{"formula": "Ca2CuO3", "space_group": "Immm", "property": "sound speeds, the Debye temperature, and rough estimates of the thermal conductivity", "method": {"name": "Christoffel's equation for sound, starting from the crystal as relaxed in r²SCAN", "program": "VASP 6.6.1", "run_in": "r²SCAN", "by_quantity": ["Debye temperature, longitudinal speed of sound, transverse speed of sound: r²SCAN, from the elastic constants"], "in_general": "The elastic constants, from strained cells in the ground state's own method, give the speeds and the Debye temperature. Cahill's model gives the conductivity of a glass, and Slack's formula a rough one for the crystal, with no scattering calculated and the anharmonicity guessed from Poisson's ratio. In our test on 51 measured crystals, with r²SCAN's elastic constants, Slack's was typically off by a factor of 2.6, either way. The ground state's own program gives the stresses. Our own scripts fit the elastic constants to them, and apply the published formulas."}, "structure": {"cell": {"a": 3.246, "b": 3.775, "c": 12.133}, "sites": [["Ca", "4i", 0, 0, 0.3504], ["Cu", "2a", 0, 0, 0], ["O", "2d", 0.5, 0, 0.5], ["O", "4i", 0, 0, 0.1604]], "relaxed_in": "r²SCAN", "starting_structure": "a measured one from the Crystallography Open Database"}, "values": {"longitudinal_sound_speed_of_a_polycrystal_in_km/s": 7.17, "shear_sound_speed_of_a_polycrystal_in_km/s": 4.07, "Debye_mean_of_the_sound_speeds_in_km/s": 4.43, "highest_sound_speed_in_any_direction_in_km/s": 8.55, "lowest_sound_speed_in_any_direction_in_km/s": 3.14, "acoustic_impedance_of_a_polycrystal_in_MRayl": 30.7, "Debye_temperature_from_the_elastic_constants_in_K": 570, "least_lattice_thermal_conductivity_at_300_K_by_Cahill's_model_in_W/(m_K)": 1.27, "lattice_thermal_conductivity_at_300_K_by_Slack's_formula_in_W/(m_K)": 17.9}, "notes_on_the_results": {"notes": ["Sound, from the elastic constants by VASP's r²SCAN: in a polycrystal 7.17 km/s lengthwise and 4.07 in shear, from a bulk modulus of 126 GPa, a shear modulus of 70.8 GPa and a density of 4.28 g/cm³. Its acoustic impedance is 30.7 MRayl.", "The three waves' speeds in km/s are 6.74, 3.35 and 3.14 along a; 8.09, 5.13 and 3.14 along b; 8.05, 5.13 and 3.35 along c. Over all directions they range from 3.14 to 8.55.", "Debye temperature: 570 K, from a mean speed of 4.43 km/s, which is over the single crystal's directions and weights the slowest waves most.", "Cahill's model gives 1.27 W/(m K) at 300 K for the conductivity that its lattice would have as a glass, which is roughly the least that it could have.", "Slack's formula gives 18 W/(m K) at 300 K, for 6 atoms in the primitive cell and a Grüneisen parameter of 1.57, which is only guessed from Poisson's ratio, 0.26. No scattering of phonons was calculated."]}, "run_times": {"this_calculation": ["The learned potential PET-OMat, finite-difference Hessian to precondition DFT's relaxation, 9 runs (12 atoms): 9 to 11 s each on 4 vCPUs (AMD EPYC), summing to 87 s.", "VASP, r²SCAN relaxation in a fixed cell for the elastic constants, 9 runs (12 atoms, 135 k-points, spin-polarised): from 5.3 min (2 steps) to 13 min (3 steps) on 16 vCPUs, summing to 75 min.", "Together these used 20 vCPU-hours."]}}